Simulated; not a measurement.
{"formula": "Ti5C4N", "space_group": "R-3m", "property": "electric field gradients and quadrupole couplings", "method": {"name": "r²SCAN", "program": "dft", "known_error": "In our tests on 74 crystals, 83 quadrupole couplings of various elements lay typically 10% from the measured ones, and within 25% four times in five, though small ones can be far off."}, "notes": ["The gradients are for atoms at rest. Vzz is the tensor's principal value of largest size. A coupling is the size of eQVzz/h, for the isotope's tabulated quadrupole moment Q (Stone, IAEA, INDC(NDS)-0833, 2021). A site's number counts its element's sites in the structure's order."], "caution": "The crystal's structure or ground state is in some doubt; see the notes after the results.", "values": {"sites": {"Ti1": {"Vzz_1e21_V_per_m2": 0.29, "asymmetry": 0.0, "isotope": "49Ti", "quadrupole_coupling_size_MHz": 1.71, "highest_NQR_line_MHz": 0.366}, "Ti2": {"Vzz_1e21_V_per_m2": 0.29, "asymmetry": 0.0, "isotope": "49Ti", "quadrupole_coupling_size_MHz": 1.74, "highest_NQR_line_MHz": 0.372}, "Ti3": {"Vzz_1e21_V_per_m2": 0.23, "asymmetry": 0.0, "isotope": "49Ti", "quadrupole_coupling_size_MHz": 1.36, "highest_NQR_line_MHz": 0.291}, "C1": {"Vzz_1e21_V_per_m2": 0.06, "asymmetry": 0.0}, "C2": {"Vzz_1e21_V_per_m2": 0.27, "asymmetry": 0.0}, "N": {"Vzz_1e21_V_per_m2": -0.58, "asymmetry": 0.0, "Vzz_axis": "along c", "isotope": "14N", "quadrupole_coupling_size_MHz": 0.286, "highest_NQR_line_MHz": 0.215}}}, "structure": {"cell": {"a": 3.049, "c": 37.266}, "sites": [["Ti", "3a", 0, 0, 0], ["Ti", "6c", 0, 0, 0.2006], ["Ti", "6c", 0, 0, 0.3996], ["C", "6c", 0, 0, 0.1011], ["C", "6c", 0, 0, 0.2997], ["N", "3b", 0, 0, 0.5]], "relaxed_in": "r²SCAN", "starting_structure": "a calculated one, made by putting other elements into a structure from the Materials Project or the Crystallography Open Database and relaxing it with the learned potential PET-OMat"}, "ground_state": {"method": "r²SCAN", "program": "dft", "energy_above_hull_meV_per_atom": 8, "magnetic_order": "none"}, "notes_on_the_results": {"notes": ["By Löwdin's projections, N's p orbital along the axis of Vzz holds 1.43 electrons, and the two across it 1.43 each on average. These counts move charge from anions to cations, so they compare only between sites with like neighbours, and to about 0.03 electron. In our tests an imbalance of under 0.2 electron followed the gradient poorly.", "At Ti1, Ti2, Ti3, C1 and C2, a coarser mesh of k-points may change the gradient by up to a quarter, or by 0.04 × 10²¹ V/m² where it is small.", "The remaining notes are on the crystal's structure and ground state.", "The crystal lies 8 meV per atom above another structure of this formula, one from Alexandria in space group Immm."]}, "run_times": {"this_property": ["r²SCAN single point with electric field gradients, 2 runs (10 atoms): 10 s (1,936 k-points) and 15 s (5,292 k-points) on 16 vCPUs (AMD EPYC).", "r²SCAN single point (10 atoms, 1,024 k-points): 12 s on 4 vCPUs (AMD EPYC).", "Together these used 7.5 vCPU-minutes."]}}